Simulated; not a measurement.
{"formula": "Rb3CaAs2O6", "space_group": "P-3m1", "property": "plasma frequency and Fermi velocity", "method": {"name": "r²SCAN", "program": "The DFT code and BoltzTraP2 26.3.1", "known_error": "In our tests on 28 metals, its plasma frequencies missed the measured ones by 13% in the median and were mostly too high, most of all in the magnets Fe and FeSn, at 1.7 and 2.6 times the measured."}, "notes": ["BoltzTraP2 interpolated the bands from 303 irreducible k-points. The sums over the Fermi surface are at 300 K, without spin–orbit coupling. The plasma frequency is Drude's, unscreened. All electrons are taken to have one mean free path λ, which isn't calculated. Correlations that make electrons heavier are left out.", "These are the figures of the magnetic order that is given, and can change much with that order.", "The remaining notes are on the crystal's structure and ground state.", "Without a U, r²SCAN can turn an insulating oxide or halide with moments into a metal.", "r²SCAN can give a metal moments that are too large, or that the real one lacks, and can choose the wrong order."], "caution": "The crystal's structure or ground state is in some doubt; see the notes after the results.", "values": {"plasma_frequency_eV": 0.81, "rms_fermi_velocity_1e5_m_per_s": 1.08, "resistivity_times_mean_free_path_1e-16_ohm_m2": 87.3, "lowest_plasma_frequency_eV": 0.79, "highest_plasma_frequency_eV": 0.86, "resistivity_times_mean_free_path_along_best_axis_1e-16_ohm_m2": 81.8, "resistivity_times_mean_free_path_along_worst_axis_1e-16_ohm_m2": 90.4, "spin_polarisation_of_current_percent": -100}, "structure": {"cell": {"a": 6.04, "c": 7.312}, "sites": [["Rb", "1a", 0, 0, 0], ["Rb", "2d", "1/3", "2/3", 0.3282], ["Ca", "1b", 0, 0, 0.5], ["As", "2d", "1/3", "2/3", 0.7835], ["O", "6i", 0.1814, 0.8186, 0.6898]], "relaxed_in": "r²SCAN", "starting_structure": "a calculated one from the Alexandria database"}, "ground_state": {"method": "r²SCAN", "program": "dft", "energy_above_hull_meV_per_atom": 64, "magnetic_order": "ferromagnetic", "kind_of_order_is_decided_in_this_method": false}, "notes_on_the_results": {"notes": ["The plasma frequency is 0.79 eV in the ab plane and 0.86 along c, with a root mean square of 0.81.", "The resistivity times λ is 90.4 × 10⁻¹⁶ Ω m² in the ab plane and 81.8 along c, with a harmonic mean of 87.3.", "The mean plasma frequency is 0.00 eV for the majority spin and 0.81 eV for the minority spin, which add in squares. In these sums the two spins have 0.00 and 0.42 states per eV and atom. With one relaxation time, the current's spin polarisation is 100%, in favour of the minority spin.", "The remaining notes are on the crystal's structure and ground state.", "The magnetic order is undecided, since a rougher run with opposed spins, which are slight within the atomic spheres, ended near or below parallel spins and wasn't followed up.", "The ground state's Fermi level lies about 0.4 eV below a gap of about 3.6 eV, with 1 hole between them for every 12 atoms."]}, "run_times": {"this_property": ["r²SCAN single point with band energies, 5 runs (12 atoms, 448 k-points, spin-polarised): from 18 s (bands at 55 k-points) to 45 s (bands at 320 k-points) on 16 vCPUs (Intel Xeon), summing to 2.6 min.", "BoltzTraP2, band interpolation and Boltzmann transport, 3 runs (12 atoms, 3 bands): from 2 s (55 irreducible k-points) to 3 s (303 irreducible k-points) on 4 vCPUs (Intel Xeon), summing to 7 s.", "Together these used 42 vCPU-minutes."]}}